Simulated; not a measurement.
{"formula": "SrAuScS3", "space_group": "Pnma", "property": "orbital make-up of the electronic states", "method": {"name": "r²SCAN, with Löwdin's projections of the states", "program": "our DFT code", "known_error": "In our tests on 61 crystals, our DFT code and VASP agreed within 0.05 eV on a centre and 1 point on a share nine times in ten, but another choice of orbitals often changes a share by 10 to 60% of itself, and typically moves a centre by 0.1 eV, or by 0.3 for an early metal's d and 0.7 for a metal's p."}, "notes": ["Our DFT code projects the states on free atoms' orbitals, made orthogonal by Löwdin's method, and our own script averages over energy, so counts and shares are approximate.", "A shell's centre is the mean energy of the middle 80% of its filled states, over all its element's atoms, and its marks are the means around their 10% and 90% points. Its count includes its share of the bonds, so a formally empty shell has one too.", "Energies are from the valence-band top, and states are counted down to −12 eV, or −17 for Sc 3d and S 3p. A shell may have gaps between its marks, so its centre is a mean and needn't be a level. Weight in a distant band can pull a mark far out, and the centre too.", "The shares of the highest filled and the lowest empty state are means over any states that are degenerate with them. Those within 0.3 eV can differ, since a flatter band nearby can outweigh that state.", "The rest of the states lies in shells that aren't named, such as most elements' outer s, or in no orbital, as between the atoms. Most metals' empty p shells aren't projected on, so their neighbours' counts and shares take in part of that weight.", "The empty d shell of Sr is projected on for the shares, and not for the counts.", "The d shells of Sr and Sc are wide enough to take in part of the neighbours' states, so their weight in the filled states can be too high.", "These states are calculated without spin–orbit coupling, which would split Au 5d, and could mix or swap the make-up of the band edges.", "The remaining notes are on the crystal's structure and ground state.", "The ground state's two gaps alone don't show whether spin–orbit coupling has inverted the bands."], "caution": "The crystal's structure or ground state is in some doubt; see the notes after the results.", "structure": {"cell": {"a": 13.314, "b": 3.891, "c": 10.046}, "sites": [["Sr", "4c", 0.2349, 0.25, 0.0572], ["Au", "4c", 0.0207, 0.25, 0.9], ["Sc", "4c", 0.0097, 0.25, 0.3314], ["S", "4c", 0.0967, 0.25, 0.5589], ["S", "4c", 0.3694, 0.25, 0.7502], ["S", "4c", 0.3669, 0.25, 0.3544]], "relaxed_in": "r²SCAN", "starting_structure": "a calculated one from the Open Quantum Materials Database"}, "values": {"filled_shells": {"Au 5d": {"electrons_per_atom": 9.6, "centre_eV": -4.37, "lower_mark_eV": -5.8, "upper_mark_eV": -1.8}, "Sc 3d": {"electrons_per_atom": 1.6, "centre_eV": null, "lower_mark_eV": null, "upper_mark_eV": -1.7}, "S 3p": {"electrons_per_atom": 5.0, "centre_eV": -3.21, "lower_mark_eV": -5.4, "upper_mark_eV": -1.4}}, "shares_within_0.3_eV_of_the_valence_band_top_percent": {"S 3p": 60, "Au 5d": 33, "Sr 4d": 3, "Sc 3d": 3, "the rest": 2}, "shares_within_0.3_eV_of_the_conduction_band_bottom_percent": {"S 3p": 31, "Sc 3d": 19, "Sr 4d": 15, "Au 5d": 2, "the rest": 33}, "shares_of_the_highest_filled_state_percent": {"S 3p": 66, "Au 5d": 30, "Sr 4d": 3, "Sc 3d": 1, "the rest": 1}, "shares_of_the_lowest_empty_state_percent": {"S 3p": 33, "Sr 4d": 15, "Sc 3d": 10, "Au 5d": 4, "the rest": 37}}, "ground_state": {"method": "r²SCAN", "program": "our DFT code", "energy_above_hull_meV_per_atom": 105, "magnetic_order": "none"}, "notes_on_the_results": {"notes": ["Part of Sc 3d lies far down, among the s bands, which pull its lower mark down to −9.8 eV, and can pull its centre too, which comes out at −3.52 eV, so neither is given as a value.", "The remaining notes are on the crystal's structure and ground state.", "In r²SCAN, a gap as narrow as this crystal's is often half the real one, or less."]}, "run_times": {"this_property": ["Our DFT code, r²SCAN single point with density of states, 2 runs (24 atoms, 72 k-points, 420-point k-mesh for the density of states): 39 to 40 s each on 16 vCPUs (AMD EPYC).", "Of these, the runs added for the analysis of the shells (methods run: r²SCAN) used 10 vCPU-minutes.", "Of these, the runs added for the analysis of the band edges (methods run: r²SCAN) used 11 vCPU-minutes.", "A calculation may also rest on runs that weren't added for it."]}}